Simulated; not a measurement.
{"formula": "Ti5In2Sb", "space_group": "I4/mmm", "property": "optical response and colour of a metal", "method": {"name": "r²SCAN", "program": "dft", "known_error": "In our tests on 21 metals, its reflectance near 633 nm missed the measured one by 4 percentage points in the median, but by 19 to 28 in copper, TiN and AuAl₂, and in an earlier test by 38 in VN."}, "notes": ["The spectrum is that of independent particles, without local fields or spin–orbit coupling. The free electrons' damping isn't calculated, but taken as 0.1 eV. The transitions between bands are smeared by 0.1 eV, and their lifetimes, which would smooth peaks and dips, are left out.", "A reflectance is a flat surface's at normal incidence, and the colour is that of its mirror reflection in daylight. They and ε are means over polarisations. The film is free-standing and has that mean ε, and the sunlight is AM1.5G. The sphere is far smaller than the wavelength, and a value for a range is a mean over photon energy.", "The lowest plasmon is taken as the first energy at which ε₁ rises through zero with an ε₂ under 2, or under 5 if that zero is sharp. The strongest peak of energy loss can lie far higher. Over 8 eV ε₁ often grazes zero, so the plasmon can be many eV wide, and another zero could have counted. Its energy hasn't been tested against measurement."], "values": {"unscreened_plasma_energy_of_free_electrons_eV": 2.53, "least_unscreened_plasma_energy_over_polarisations_eV": 1.75, "polarisation_of_plasmon_and_onset": "across c", "lowest_plasmon_eV": 15.38, "interband_onset_eV": null, "reflectance_percent": {"450 nm": 50, "550 nm": 53, "633 nm": 58, "650 nm": 58}, "permittivity_at_633_nm": {"ε1": -2.1, "ε2": 23}, "interband_ε2": {"0.5 eV": 58, "0.75 eV": 48, "1 eV": 42, "1.25 eV": 30, "1.5 eV": 25, "2 eV": 22, "3 eV": 12, "5 eV": 13}, "plasmonic_quality_−ε1/ε2_at_633_nm": 0.09, "colour_CIELAB": {"L*": 78, "a*": 3, "b*": 4, "C*": 5}, "sunlight_absorbed_by_an_opaque_piece_percent": 43, "daylight_through_a_10_nm_film_percent": 25, "width_of_hyperbolic_range_eV": 0.0, "absorption_of_a_small_sphere_in_water_um2_per_um3": {"400 to 700 nm": 16, "700 to 1350 nm": 4.9}, "mean_interband_ε2_from_800_to_2500_nm": 40}, "structure": {"cell": {"a": 4.168, "c": 16.857}, "sites": [["Ti", "2a", 0, 0, 0], ["Ti", "8g", 0, 0.5, 0.1199], ["In", "4e", 0, 0, 0.2486], ["Sb", "2b", 0, 0, 0.5]], "relaxed_in": "r²SCAN", "starting_structure": "a calculated one from the Alexandria database"}, "ground_state": {"method": "r²SCAN", "program": "dft", "energy_above_hull_meV_per_atom": 12, "magnetic_order": "none"}, "notes_on_the_results": {"notes": ["The free electrons' plasma energy is 2.53 eV (2.8 across c and 1.7 along c). The plasmon is given for light polarised across c, where the crystal conducts best. That polarisation's ε₁ first rises through zero at 1.07 eV, but with an ε₂ of 32 that is too damped to count as a plasmon. The lowest zero that is sharp, or has little loss, is the plasmon at 15.38 eV.", "Up to 8 eV, the mean ε₂ of the transitions between bands has a local peak of 13 at 4.9 eV. For light polarised across c, the ε₂ of the transitions between bands is already over 1 at 0.3 eV, the lowest energy that is looked at, so no onset is given. A clear window, in which it stays under 1 just above the plasmon, is looked for only where the plasmon lies under 5 eV.", "At 633 nm, depending on the polarisation, it reflects 57% across c and 60% along c, a contrast of 3 points.", "The absorption of a small sphere of it in water has no strong, clear peak between 0.5 and 5 eV, but rises to 38 μm² per μm³ by 5 eV. The sphere's plasmon needs ε₁ near −3.5 and a small ε₂.", "From 4.80 eV to 5.64 eV, ε₁ is negative for one polarisation and positive for another, and that is the widest of several such stretches. But to count as hyperbolic it has to be larger in size than ε₂ in both, and no such range is 0.05 eV wide. Within that stretch it comes nearest at 4.99 eV, where ε is −2.1 + 15i across c and 1.4 + 10i along c."]}, "run_times": {"this_property": ["r²SCAN single point with independent-particle optics (8 atoms, 512 k-points, 120 bands, k·p interpolation between the k-points): 87 s on 4 vCPUs (AMD EPYC)."]}}